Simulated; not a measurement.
{"formula": "CuCoF5", "space_group": "Immm", "property": "refractive index and optical absorption", "method": {"name": "r²SCAN+U by independent particles, moved to HSE06's gap, without excitons, local fields, phonons or spin–orbit coupling", "program": "dft", "known_error": "We have no test on magnets, and in our tests on 54 other crystals with direct gaps over 1.2 eV, it missed the refractive index measured below the gap by 3% on average."}, "notes": ["The onsets share the error of HSE06's gap. In our tests on 44 magnetic insulators of 3d metals, HSE06 missed the measured gap, mostly an edge of absorption, by 0.7 eV on average, and was usually too wide.", "The remaining notes are on the crystal's structure and ground state.", "r²SCAN+U can choose the wrong magnetic order, or give one to a crystal that really has none."], "caution": "Some of these results are doubtful; see the notes after them.", "values": {"refractive_index_at_long_wavelengths": 1.79, "electronic_permittivity": 3.2, "refractive_index_at_589_nm": 1.93, "refractive_index_at_589_nm_by_polarisation": {"along a": 1.74, "along b": 1.6, "along c": 2.36}, "birefringence_at_long_wavelengths": 0.526, "birefringence_at_589_nm": 0.761, "abbe_number": null, "onset_of_direct_absorption_at_1_per_μm_eV": 3.17, "onset_above_band_gap_eV": 0.48, "onset_of_direct_absorption_at_10_per_μm_eV": 3.2, "direct_absorption_at_589_nm_per_μm": 0, "efficiency_of_an_ideal_solar_cell_0.5_μm_thick_by_direct_absorption_percent": 3.5}, "structure": {"cell": {"a": 3.578, "b": 6.28, "c": 7.995}, "sites": [["Cu", "2a", 0, 0, 0], ["Co", "2c", 0.5, 0.5, 0], ["F", "2b", 0, 0.5, 0.5], ["F", "4g", 0, 0.3098, 0], ["F", "4i", 0, 0, 0.279]], "relaxed_in": "r²SCAN+U (U = 2.3 eV on Co)", "starting_structure": "a calculated one from the Alexandria database"}, "ground_state": {"method": "r²SCAN+U", "program": "dft", "energy_above_hull_meV_per_atom": 88, "magnetic_order": "antiferromagnetic"}, "notes_on_the_results": {"notes": ["Every transition is moved up by 2.01 eV, which makes the least direct gap 2.69 eV, as in HSE06. That is also its band gap.", "The transition across r²SCAN+U's least direct gap is forbidden or nearly so: its Kane energy 2|p|²/m is under 0.01 eV. No transition at that point up to 3.0 eV higher has a mean Kane energy of 1 eV.", "Direct absorption that is under 1 per μm, but can still matter in a thick piece, begins at the least direct gap of 2.69 eV.", "Some polarisation reaches 1 per μm at 3.16 eV, and at 3.72 eV all of them do, a spread of 0.55 eV. By axis, it is first reached at 3.31 eV along a, 3.21 eV along b and 3.16 eV along c.", "Up to 10 eV, the mean ε₂, smoothed by 0.1 eV, has 5 peaks, of which the lowest in energy and the most prominent are 7.7 at 3.3 eV, 2.7 at 4.8 eV, 3.3 at 5.8 eV and 1.6 at 8.2 eV.", "The mean index rises by 0.1621 from 656 to 486 nm, for an Abbe number of 5.7, which doesn't count, since the crystal absorbs at or near those wavelengths.", "Sunlight (AM1.5G) offers 4.1 mA/cm² above the band gap of 2.69 eV, of which a film 500 nm thick on a mirror, with no reflection at its front, absorbs 1.6. With only the radiative loss of a perfect absorber with that gap, a film's efficiency would be 3.5%. That is as uncertain as the absorption near the edge.", "The shift exceeds the gap that it corrects, so the strength of the absorption near the edge is uncertain. Where that absorption is strong, the index is uncertain too, even at long wavelengths. In a magnet one shift for all transitions is crude, and those within an ion's own shell, which colour many such crystals, are missing. Its magnetic order, with its orbitals, has less symmetry than the given structure, and so adds to any difference between polarisations. Domains, or warmth, would average that part out.", "The order of its spins splits polarisations that the given structure makes alike, so the spread of the onsets is unsure, and the birefringence may owe something to that order.", "The remaining notes are on the crystal's structure and ground state.", "Another structure of this formula, one built by analogy with a form of AgCoF₅, in space group C2/c, lies 71 meV per atom below the crystal.", "The crystal has moments on Cu, which has no U, and in our tests on such compounds the gap in r²SCAN+U was typically a third of HSE06's."]}, "run_times": {"this_property": ["HSE06 single point with band energies (14 atoms, 45 k-points, bands at 6 k-points, spin-polarised): 34 s on 16 vCPUs (AMD EPYC).", "r²SCAN+U single point with independent-particle optics (14 atoms, 200 k-points, 100-point k-mesh for the optics, 122 bands, k·p interpolation between the k-points, spin-polarised): 48 s on 16 vCPUs (AMD EPYC).", "r²SCAN+U single point with independent-particle optics (14 atoms, 200 k-points, 1 k-point for the optics, 29 empty bands, spin-polarised): 25 s on 16 vCPUs (AMD EPYC).", "Together these used 29 vCPU-minutes."]}}